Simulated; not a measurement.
{"formula": "BiSCl", "space_group": "Pnma", "property": "a U for most anions' p and metals' d shells, and the gap", "method": {"name": "ACBN0, starting from the crystal as relaxed in r²SCAN+rVV10", "program": "Octopus 16.4; Quantum ESPRESSO 7.5", "run_in": "PBEsol+U by ACBN0", "as_run": ["Octopus calculated a U, less its J, for each shell below, from its own orbitals and occupations by ACBN0, self-consistently in PBEsol, without spin or spin–orbit coupling and with no atom moved."], "by_quantity": ["band gap: PBEsol with ACBN0's U's"], "in_general": "ACBN0 gives most anions' p shells and most metals' filled or filling d shells a U, from their Hartree–Fock energy, self-consistently in PBEsol without spin–orbit coupling. Its orbitals aren't orthogonalised, which can change gaps by 1 eV. A magnet starts from its ground state's order, and its orbitals' states aren't searched. On 67 crystals, four magnetic, our tests missed measured gaps by 0.5 eV on average, and by up to 2.4. Octopus calculates the U's and the bands, and Quantum ESPRESSO checks the gap with the same U's. Our own scripts read the gaps from them."}, "notes": ["Octopus calculated a U, less its J, for each shell below, from its own orbitals and occupations by ACBN0, self-consistently in PBEsol, without spin or spin–orbit coupling and with no atom moved.", "The band edges were sought on the k-mesh, and at the ground state's own edges and nearest valleys."], "values": {"band_gap_by_ACBN0_in_eV": 1.99, "mean_U_of_the_most_electronegative_anion's_p_shell_by_ACBN0_in_eV": 2.7}, "structure": {"cell": {"a": 7.815, "b": 3.99, "c": 9.898}, "sites": [["Bi", "4c", 0.1394, 0.25, 0.1342], ["S", "4c", 0.3225, 0.25, 0.451], ["Cl", "4c", 0.0175, 0.25, 0.6909]], "relaxed_in": "r²SCAN+rVV10", "starting_structure": "a measured one from the Crystallography Open Database"}, "notes_on_the_results": {"notes": ["Hubbard U: Bi 5d 15.60, Cl 3p 2.70 and S 3p 1.40 eV. No other shell gets one. A state counts towards a U by its share on that shell, so the U is smaller, often by half, where the shell's band mixes with another.", "Band gap: those U's give 1.99 eV (Quantum ESPRESSO, which checks it, gives 1.99 eV). It is indirect, and the least direct one is 2.09 eV. In plain PBEsol, on the same structure, the gap is 1.75 eV."]}, "run_times": {"this_calculation": ["Octopus, PBEsol ACBN0 self-consistent DFT+U ground state with a second run without U (12 atoms, 16 k-points, 24×46×58 real-space grid): 21 min on 16 vCPUs (Intel Xeon)."]}}